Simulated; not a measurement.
{"formula": "Rb2CdO2", "space_group": "Pbcn", "property": "infrared spectrum", "method": {"name": "r²SCAN, from the harmonic vibrations at Γ and the Born charges", "program": "dft", "known_error": "In our tests of r²SCAN on 200 measured infrared and Raman lines of 41 crystals, half of the frequencies were within 1.6% and nine in ten within 7%, soft ones worst, but no intensity was compared with a measurement."}, "notes": ["By symmetry, the optical modes are 7Ag + 8B1g + 7B2g + 8B3g, seen in Raman spectra alone; 7B1u + 6B2u + 7B3u, seen in infrared spectra alone; and 7Au, seen in neither.", "Only a few kinds of bond are examined in naming a mode's motion, so it may also stretch others.", "The lines are at their harmonic, transverse frequencies. Stability away from Γ wasn't calculated. Intensities are areas, averaged over directions and for a mole of the formula as it's written. A relative one has the largest as 100, and is null where symmetry forbids the line. Brackets give the direction of the field that is absorbed. Only the main shares of the kinetic energy are given.", "The remaining notes are on the crystal's structure and ground state.", "The gap of an oxide of Zn, Cd, In or tetravalent Sn in r²SCAN is often half the real one."], "caution": "The crystal's structure or ground state is in some doubt; see the notes after the results.", "structure": {"cell": {"a": 10.598, "b": 6.373, "c": 6.272}, "sites": [["Rb", "8d", 0.1556, 0.1103, 0.0991], ["Cd", "4c", 0, 0.5356, 0.25], ["O", "8d", 0.0959, 0.3112, 0.4825]], "relaxed_in": "r²SCAN", "starting_structure": "a calculated one from the Materials Project"}, "values": {"infrared_active_lines": 20, "strongest_line_cm-1": 307, "its_intensity_km_per_mol": 570, "total_intensity_km_per_mol": 1826, "highest_polar_longitudinal_frequency_cm-1": 462, "lines": [{"frequency_cm-1": 26, "symmetry": "B3u (∥ a)", "relative_intensity": 0, "raman_active": false, "kinetic_energy": "Rb 48%, Cd 40%"}, {"frequency_cm-1": 40, "symmetry": "Au", "relative_intensity": null, "raman_active": false, "kinetic_energy": "Rb 45%, Cd 42%"}, {"frequency_cm-1": 49, "symmetry": "Ag", "relative_intensity": null, "raman_active": true, "kinetic_energy": "Rb 99%"}, {"frequency_cm-1": 50, "symmetry": "B1u (∥ c)", "relative_intensity": 3, "raman_active": false, "kinetic_energy": "Rb 65%, Cd 28%"}, {"frequency_cm-1": 52, "symmetry": "B3g", "relative_intensity": null, "raman_active": true, "kinetic_energy": "Rb 75%, O 17%"}, {"frequency_cm-1": 55, "symmetry": "B2g", "relative_intensity": null, "raman_active": true, "kinetic_energy": "Rb 97%"}, {"frequency_cm-1": 66, "symmetry": "B1g", "relative_intensity": null, "raman_active": true, "kinetic_energy": "Rb 60%, Cd 37%"}, {"frequency_cm-1": 72, "symmetry": "B3u (∥ a)", "relative_intensity": 0, "raman_active": false, "kinetic_energy": "Rb 63%, Cd 30%"}, {"frequency_cm-1": 72, "symmetry": "B3g", "relative_intensity": null, "raman_active": true, "kinetic_energy": "Rb 93%"}, {"frequency_cm-1": 74, "symmetry": "B2u (∥ b)", "relative_intensity": 0, "raman_active": false, "kinetic_energy": "Rb 94%"}, {"frequency_cm-1": 74, "symmetry": "B1u (∥ c)", "relative_intensity": 2, "raman_active": false, "kinetic_energy": "Cd 50%, Rb 45%"}, {"frequency_cm-1": 75, "symmetry": "Au", "relative_intensity": null, "raman_active": false, "kinetic_energy": "Rb 88%"}, {"frequency_cm-1": 79, "symmetry": "Ag", "relative_intensity": null, "raman_active": true, "kinetic_energy": "Rb 67%, Cd 33%"}, {"frequency_cm-1": 81, "symmetry": "B3g", "relative_intensity": null, "raman_active": true, "kinetic_energy": "Cd 79%, Rb 18%"}, {"frequency_cm-1": 85, "symmetry": "B2g", "relative_intensity": null, "raman_active": true, "kinetic_energy": "Cd 48%, Rb 48%"}, {"frequency_cm-1": 86, "symmetry": "B1g", "relative_intensity": null, "raman_active": true, "kinetic_energy": "Cd 59%, Rb 39%"}, {"frequency_cm-1": 90, "symmetry": "B1g", "relative_intensity": null, "raman_active": true, "kinetic_energy": "Rb 97%"}, {"frequency_cm-1": 92, "symmetry": "B3u (∥ a)", "relative_intensity": 0, "raman_active": false, "kinetic_energy": "Rb 65%, Cd 33%"}, {"frequency_cm-1": 98, "symmetry": "B1u (∥ c)", "relative_intensity": 0, "raman_active": false, "kinetic_energy": "Rb 67%, Cd 29%"}, {"frequency_cm-1": 99, "symmetry": "B2g", "relative_intensity": null, "raman_active": true, "kinetic_energy": "Rb 70%, Cd 25%"}, {"frequency_cm-1": 102, "symmetry": "Ag", "relative_intensity": null, "raman_active": true, "kinetic_energy": "Rb 51%, Cd 45%"}, {"frequency_cm-1": 102, "symmetry": "Au", "relative_intensity": null, "raman_active": false, "kinetic_energy": "Rb 90%"}, {"frequency_cm-1": 105, "symmetry": "B1u (∥ c)", "relative_intensity": 1, "raman_active": false, "kinetic_energy": "Rb 65%, Cd 32%"}, {"frequency_cm-1": 105, "symmetry": "B2u (∥ b)", "relative_intensity": 6, "raman_active": false, "kinetic_energy": "Rb 69%, Cd 25%"}, {"frequency_cm-1": 112, "symmetry": "Ag", "relative_intensity": null, "raman_active": true, "kinetic_energy": "Rb 80%, Cd 17%"}, {"frequency_cm-1": 114, "symmetry": "B1g", "relative_intensity": null, "raman_active": true, "kinetic_energy": "Rb 96%"}, {"frequency_cm-1": 120, "symmetry": "B3g", "relative_intensity": null, "raman_active": true, "kinetic_energy": "Rb 89%"}, {"frequency_cm-1": 121, "symmetry": "B2g", "relative_intensity": null, "raman_active": true, "kinetic_energy": "Rb 77%, Cd 20%"}, {"frequency_cm-1": 123, "symmetry": "B3u (∥ a)", "relative_intensity": 5, "raman_active": false, "kinetic_energy": "Rb 66%, Cd 31%"}, {"frequency_cm-1": 134, "symmetry": "Au", "relative_intensity": null, "raman_active": false, "kinetic_energy": "Rb 71%, Cd 25%"}, {"frequency_cm-1": 134, "symmetry": "B2u (∥ b)", "relative_intensity": 6, "raman_active": false, "kinetic_energy": "Rb 78%, Cd 17%"}, {"frequency_cm-1": 161, "symmetry": "B3g", "relative_intensity": null, "raman_active": true, "kinetic_energy": "O 79%, Rb 20%"}, {"frequency_cm-1": 176, "symmetry": "B1g", "relative_intensity": null, "raman_active": true, "kinetic_energy": "O 52%, Cd 45%"}, {"frequency_cm-1": 183, "symmetry": "B3g", "relative_intensity": null, "raman_active": true, "kinetic_energy": "Cd 86%"}, {"frequency_cm-1": 189, "symmetry": "Ag", "relative_intensity": null, "raman_active": true, "kinetic_energy": "O 96%"}, {"frequency_cm-1": 191, "symmetry": "B1g", "relative_intensity": null, "raman_active": true, "kinetic_energy": "O 52%, Cd 43%"}, {"frequency_cm-1": 197, "symmetry": "Au", "relative_intensity": null, "raman_active": false, "kinetic_energy": "O 86%"}, {"frequency_cm-1": 197, "symmetry": "B3u (∥ a)", "relative_intensity": 30, "raman_active": false, "kinetic_energy": "O 92%"}, {"frequency_cm-1": 210, "symmetry": "B1u (∥ c)", "relative_intensity": 3, "raman_active": false, "kinetic_energy": "O 96%"}, {"frequency_cm-1": 218, "symmetry": "B2u (∥ b)", "relative_intensity": 34, "raman_active": false, "kinetic_energy": "O 85%"}, {"frequency_cm-1": 255, "symmetry": "B2g", "relative_intensity": null, "raman_active": true, "kinetic_energy": "O 93%"}, {"frequency_cm-1": 277, "symmetry": "B3u (∥ a)", "relative_intensity": 32, "raman_active": false, "kinetic_energy": "O 89%", "motion": "stretches Cd–O"}, {"frequency_cm-1": 294, "symmetry": "B1g", "relative_intensity": null, "raman_active": true, "kinetic_energy": "O 98%", "motion": "stretches Cd–O"}, {"frequency_cm-1": 307, "symmetry": "B1u (∥ c)", "relative_intensity": 100, "raman_active": false, "kinetic_energy": "O 86%", "motion": "stretches Cd–O"}, {"frequency_cm-1": 308, "symmetry": "B3g", "relative_intensity": null, "raman_active": true, "kinetic_energy": "O 99%", "motion": "stretches Cd–O"}, {"frequency_cm-1": 320, "symmetry": "Au", "relative_intensity": null, "raman_active": false, "kinetic_energy": "O 90%", "motion": "stretches Cd–O"}, {"frequency_cm-1": 323, "symmetry": "B2u (∥ b)", "relative_intensity": 48, "raman_active": false, "kinetic_energy": "O 92%", "motion": "stretches Cd–O"}, {"frequency_cm-1": 324, "symmetry": "Ag", "relative_intensity": null, "raman_active": true, "kinetic_energy": "O 96%", "motion": "stretches Cd–O"}, {"frequency_cm-1": 330, "symmetry": "B2g", "relative_intensity": null, "raman_active": true, "kinetic_energy": "O 96%", "motion": "stretches Cd–O"}, {"frequency_cm-1": 365, "symmetry": "B3u (∥ a)", "relative_intensity": 22, "raman_active": false, "kinetic_energy": "O 86%", "motion": "stretches Cd–O"}, {"frequency_cm-1": 407, "symmetry": "B1u (∥ c)", "relative_intensity": 25, "raman_active": false, "kinetic_energy": "O 90%", "motion": "stretches Cd–O"}, {"frequency_cm-1": 409, "symmetry": "B3g", "relative_intensity": null, "raman_active": true, "kinetic_energy": "O 89%", "motion": "stretches Cd–O"}, {"frequency_cm-1": 412, "symmetry": "B1g", "relative_intensity": null, "raman_active": true, "kinetic_energy": "O 90%", "motion": "stretches Cd–O"}, {"frequency_cm-1": 417, "symmetry": "Au", "relative_intensity": null, "raman_active": false, "kinetic_energy": "O 100%", "motion": "stretches Cd–O"}, {"frequency_cm-1": 423, "symmetry": "B2u (∥ b)", "relative_intensity": 3, "raman_active": false, "kinetic_energy": "O 100%", "motion": "stretches Cd–O"}, {"frequency_cm-1": 432, "symmetry": "Ag", "relative_intensity": null, "raman_active": true, "kinetic_energy": "O 100%", "motion": "stretches Cd–O"}, {"frequency_cm-1": 436, "symmetry": "B2g", "relative_intensity": null, "raman_active": true, "kinetic_energy": "O 99%", "motion": "stretches Cd–O"}]}, "ground_state": {"method": "r²SCAN", "program": "dft", "energy_above_hull_meV_per_atom": 0, "magnetic_order": "none"}, "notes_on_the_results": {"notes": ["The Born charges, as means over directions and each element's atoms, are 1.19 for Rb, 1.79 for Cd and −2.08 for O. A line's dipole needn't follow from the mean Born charges, since their principal values run from 1.26 to 2.59 for Cd and from −2.37 to −1.60 for O.", "The remaining notes are on the crystal's structure and ground state.", "Learned potentials relaxed some other structures of this formula and put them higher, and DFT didn't calculate them, so one may still be lower."]}, "run_times": {"this_property": ["r²SCAN DFPT Γ-point phonons, permittivity and Born charges with their ground state (20 atoms, 36 k-points, further k-points of its own for the field's response): 84 s on 16 vCPUs (AMD EPYC)."]}}